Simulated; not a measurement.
{"formula": "Ni14IrZn", "space_group": "Amm2", "property": "plasma frequency and Fermi velocity", "method": {"name": "r²SCAN", "program": "The DFT code and BoltzTraP2 26.3.1", "known_error": "In our tests on 28 metals, its plasma frequencies missed the measured ones by 13% in the median and were mostly too high, most of all in the magnets Fe and FeSn, at 1.7 and 2.6 times the measured."}, "notes": ["BoltzTraP2 interpolated the bands from 1379 irreducible k-points. The sums over the Fermi surface are at 300 K, without spin–orbit coupling. The plasma frequency is Drude's, unscreened. All electrons are taken to have one mean free path λ, which isn't calculated. Correlations that make electrons heavier are left out.", "These are the figures of the magnetic order that is given, and can change much with that order.", "The remaining notes are on the crystal's structure and ground state.", "r²SCAN can give a metal moments that are too large, or that the real one lacks, and can choose the wrong order."], "values": {"plasma_frequency_eV": 4.29, "rms_fermi_velocity_1e5_m_per_s": 2.6, "resistivity_times_mean_free_path_1e-16_ohm_m2": 9.27, "lowest_plasma_frequency_eV": 3.89, "highest_plasma_frequency_eV": 4.6, "resistivity_times_mean_free_path_along_best_axis_1e-16_ohm_m2": 8.37, "resistivity_times_mean_free_path_along_worst_axis_1e-16_ohm_m2": 11.6, "spin_polarisation_of_current_percent": 48}, "structure": {"cell": {"a": 8.141, "b": 4.991, "c": 8.643}, "sites": [["Ni", "2a", 0, 0, 0], ["Ni", "2a", 0, 0, 0.5005], ["Ni", "4c", 0.2461, 0, 0.1667], ["Ni", "4c", 0.2468, 0, 0.6659], ["Ni", "4d", 0, 0.2511, 0.2492], ["Ni", "4e", 0.5, 0.2487, 0.5829], ["Ni", "8f", 0.2447, 0.251, 0.9178], ["Ir", "2b", 0.5, 0, 0.8326], ["Zn", "2b", 0.5, 0, 0.333]], "relaxed_in": "r²SCAN", "starting_structure": "a calculated one from the Alexandria database"}, "ground_state": {"method": "r²SCAN", "program": "dft", "energy_above_hull_meV_per_atom": 34, "magnetic_order": "ferromagnetic"}, "notes_on_the_results": {"notes": ["The plasma frequency is 4.60 eV along b, 4.34 along c and 3.89 along a, with a root mean square of 4.29.", "The resistivity times λ is 8.37 × 10⁻¹⁶ Ω m² along c, 8.51 along b and 11.6 along a, with a harmonic mean of 9.27.", "The mean plasma frequency is 3.68 eV for the majority spin and 2.19 eV for the minority spin, which add in squares. In these sums the two spins have 0.17 and 0.97 states per eV and atom, with root-mean-square velocities of 5.72 and 1.45 × 10⁵ m/s. With one relaxation time, the current's spin polarisation is 48%, in favour of the majority spin."]}, "run_times": {"this_property": ["r²SCAN single point with band energies, 17 runs (16 atoms, 1,200 k-points, spin-polarised): from 1.8 min (bands at 230 k-points) to 8.7 min (bands at 160 k-points) on 16 vCPUs, summing to 63 min.", "BoltzTraP2, band interpolation and Boltzmann transport, 4 runs (16 atoms, 32 bands): from 18 s (93 irreducible k-points) to 41 s (1,379 irreducible k-points) on 4 vCPUs (AMD EPYC), summing to 1.7 min.", "Together these used 17 vCPU-hours."]}}